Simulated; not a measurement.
{"formula": "NaBH4", "space_group": "P4_2/nmc", "property": "point defect", "of": {"defect": "Mg on Na's site"}, "method": {"name": "r²SCAN supercell at one k-point, searched from several starting structures in PBEsol, corrected for its size, and set against HSE06's band edges", "program": "VASP 6.6.1, with our DFT code for the band edges and the permittivity, and pydefect 0.10.1 for the correction"}, "notes": ["Charges from +1 to −1 were calculated, in a supercell of 96 atoms whose images lie 10.4 Å apart. There, at one mean-value k-point, away from Γ, VASP relaxed twelve defect structures with PBEsol, and then, with r²SCAN, the best at each charge that the defect held. A relaxation stops, often at its first step in the second functional, once it is predicted to gain under 4 meV more in the first or 8 meV in the second, and that gain is counted. One that runs out of steps may have up to 50 meV left. The size correction (after Kumagai and Oba) uses a static permittivity of 4.9 to 7.6 by axis.", "This Mg has its usual valence at a charge of +1, so at −1 the last electrons may be trapped on the host's atoms beside it, or lie in its own 3s shell. Only the nearest neighbours are listed, so longer bonds may be left out. HSE06 often makes so wide a gap too narrow, by a few tenths of an eV or, in the widest, by over 2 eV, so levels may lie further from one edge or both than is given, and one just inside the true gap may be missed. The edges' error also passes into the formation energies of charged states, and of those with a shallow or localised carrier.", "The remaining notes are on the crystal's structure and ground state.", "The gap in r²SCAN is typically 20 to 30% too narrow, by our tests."], "caution": "Some of these results are doubtful; see the notes after them.", "values": {"host_band_gap_eV": 7.62, "stable_charges": [1, -1], "further_charges_may_be_stable": true, "transition_levels": [{"charges": "+1/-1", "above_valence_band_eV": 6.14, "below_conduction_band_eV": 1.48}], "formation_energy_with_fermi_level_at_valence_band_top_eV": {"+1": -3.09, "0": 3.08, "-1": 9.19}, "formation_energy_with_fermi_level_in_mid_gap_eV": 0.72, "growth_for_these_energies": {"chemical_potentials_from_elements_at_0_K_eV": {"Mg": 0.0, "Na": -0.1}, "in_equilibrium_with": ["elemental Mg", "solid NaH from the Materials Project", "solid Na₂B₁₂H₁₂ from the Materials Project"]}, "capture_of_a_carrier": {"charge_before": -1, "captures": "hole", "zero_phonon_line_eV": 6.12, "relaxation_energy_eV": 1.52, "mean_phonon_energy_meV": 50, "huang_rhys_factor": 30.6, "classical_barrier_to_nonradiative_capture_eV": 3.48, "emission_peak_if_radiative_eV": 4.6, "emission_width_at_300_K_eV": 0.75}}, "structure": {"origin_choice": 2, "cell": {"a": 4.294, "c": 5.803}, "sites": [["Na", "2a", 0.75, 0.25, 0.75], ["B", "2b", 0.75, 0.25, 0.25], ["H", "8g", 0.25, 0.5175, 0.6295]], "relaxed_in": "r²SCAN", "starting_structure": "a calculated one from the Materials Project"}, "ground_state": {"method": "r²SCAN", "program": "our DFT code", "energy_above_hull_meV_per_atom": 0, "magnetic_order": "none"}, "notes_on_the_results": {"notes": ["Aligned by the mean electrostatic potential, HSE06's valence-band top lies 0.55 eV below r²SCAN's, and its conduction-band bottom 0.25 eV above r²SCAN's, whose gap is 6.82 eV with the supercell's settings. Unless it is said below, a deep level stays put while those edges move, so its depth changes by that edge's shift.", "The level (+1/−1) takes more than one electron at once, but there the charge 0 lies 0.03 eV higher, so near that a negative U isn't shown.", "At a charge of +1, it has 8 H at 2.02 to 2.14 Å and 2 B at 2.47 to 2.50 Å, where Na had 12 H at 2.42 to 2.53 Å and 2 B at 2.90 Å (of which 4 H are now 2.97 to 3.03 Å away), and lies 0.6 Å off the site, and one H atom has moved 0.7 Å towards the defect's site. At a charge of −1, it has 11 H at 2.54 to 3.09 Å and 1 B at 3.00 Å, where Na had 12 H at 2.42 to 2.53 Å and 2 B at 2.90 Å (of which 1 B is now 3.48 Å away and 1 H is now 3.13 Å away), and lies 0.7 Å off the site, and 5 H atoms have moved 0.7 to 0.9 Å off their sites.", "By these energies the crystal can't form from H₂ at 1000 K and 1 bar (−0.71 eV for H), so the growth that needs the least of that gas is taken, whether or not it is the best.", "At a charge of −1 the defect can capture a hole from the valence-band top, which frees 6.12 eV. The atoms then move, by 6.2 amu^½ Å in mass-weighted distance, and give 1.52 eV to phonons, so the emission peaks at 4.60 eV. Of that relaxation, 0.52 eV is the correction for the cell's size, mostly for the ions' polarisation beyond it. The motion and its forces are only those within the cell. By the forces that set off that motion, the phonons' mean energy is 50 meV, and so the Huang–Rhys factor is 31. That makes the band 0.65 eV wide at half its height in the cold, and 0.75 eV at 300 K. The two states' parabolas cross 3.5 eV up, which is the classical barrier to capture without light. Any error in HSE06's gap passes into these energies. This capture is at the level (0/−1), 6.12 eV above the valence-band top and 1.50 eV below the conduction-band bottom. That isn't among the levels above, since the state at a charge of 0 misses being stable by 0.03 eV where it comes nearest. In that state, with one unpaired electron and 60% of the atoms' spin on one Mg, it has 12 H at 2.46 to 2.69 Å and 2 B at 2.97 Å, where Na had 12 H at 2.42 to 2.53 Å and 2 B at 2.90 Å. Stiff modes rule the phonons' mean energy, so the Huang–Rhys factor is a lower bound. The hole is taken from its band's edge, though by this method it first traps itself in this crystal, by 1.46 eV, which would lower the zero-phonon line by as much. In our tests in GaN, this method's emission peaks were 0.15 to 0.9 eV too low.", "With the Fermi level less than 3.09 eV above the valence-band top its energy is below zero, so it would form until it had pushed the Fermi level back.", "The remaining notes are on the crystal's structure and ground state.", "The crystal's relaxation began in space group P-42_1c with 12 atoms in the primitive cell, and ended within 0.03 Å of the higher symmetry of space group P4_2/nmc."], "on_the_method": {"known_error": "Twenty donors' levels were 0.15 eV from measured ones on average, but the seven deeper than 0.1 eV were 0.4 off and the worst 1.4; formation energies were 0.5 eV off for Schottky and Frenkel pairs, nearly all in halides, and a like calculation of neutral oxygen vacancies was 0.8 eV off."}}, "run_times": {"this_property": ["Our DFT code, r²SCAN single point, 2 runs (12 atoms): 4 s (96 k-points) and 6 s (360 k-points) on 4 vCPUs (Intel Xeon).", "Our DFT code, HSE06 single point with band energies (12 atoms, 54 k-points, bands at 4 k-points): 17 s on 16 vCPUs (AMD EPYC).", "Our DFT code, r²SCAN single point with band energies (12 atoms, 245 k-points, bands at 4 k-points): 5 s on 4 vCPUs (Intel Xeon).", "Our DFT code, r²SCAN DFPT Γ-point phonons, permittivity and Born charges with their ground state (12 atoms, 96 k-points, further k-points of its own for the field's response): 15 s on 16 vCPUs (AMD EPYC).", "pydefect, finite-size charge corrections, 11 runs: 2 to 4 s each on 4 vCPUs (AMD EPYC), summing to 28 s.", "Its runs, timed or not, include those on the perfect crystal, and any on an element, but not those behind its hull of competing phases."]}}